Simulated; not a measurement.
{"formula": "LaYNi2Al4", "space_group": "Amm2", "property": "plasma frequency and Fermi velocity", "method": {"name": "r²SCAN", "program": "The DFT code and BoltzTraP2 26.3.1", "known_error": "In our tests on 28 metals, its plasma frequencies missed the measured ones by 13% in the median and were mostly too high, most of all in the magnets Fe and FeSn, at 1.7 and 2.6 times the measured."}, "notes": ["BoltzTraP2 interpolated the bands from 630 irreducible k-points. The sums over the Fermi surface are at 300 K, without spin–orbit coupling. The plasma frequency is Drude's, unscreened. All electrons are taken to have one mean free path λ, which isn't calculated. Correlations that make electrons heavier are left out."], "structure": {"cell": {"a": 6.936, "b": 4.044, "c": 10.761}, "sites": [["La", "2a", 0, 0, 0], ["Y", "2b", 0.5, 0, 0.1088], ["Ni", "2a", 0, 0, 0.2745], ["Ni", "2b", 0.5, 0, 0.8372], ["Al", "4c", 0.197, 0, 0.7233], ["Al", "4c", 0.3115, 0, 0.3824]], "relaxed_in": "r²SCAN", "starting_structure": "a calculated one from the Open Quantum Materials Database"}, "values": {"plasma_frequency_eV": 3.59, "rms_fermi_velocity_1e5_m_per_s": 4.46, "resistivity_times_mean_free_path_1e-16_ohm_m2": 18.4, "lowest_plasma_frequency_eV": 2.85, "highest_plasma_frequency_eV": 4.24, "resistivity_times_mean_free_path_along_best_axis_1e-16_ohm_m2": 13.3, "resistivity_times_mean_free_path_along_worst_axis_1e-16_ohm_m2": 28.2}, "ground_state": {"method": "r²SCAN", "program": "dft", "energy_above_hull_meV_per_atom": 24, "magnetic_order": "none"}, "notes_on_the_results": {"notes": ["The plasma frequency is 4.24 eV along b, 3.53 along c and 2.85 along a, with a root mean square of 3.59. On their own k-mesh, these sums have 0.47 states per eV and atom at the Fermi level.", "The resistivity times λ is 13.3 × 10⁻¹⁶ Ω m² along b, 19.2 along c and 28.2 along a, with a harmonic mean of 18.4."]}, "run_times": {"this_property": ["r²SCAN single point with band energies (8 atoms, 300 k-points, bands at 102 k-points): 24 s on 4 vCPUs (AMD EPYC).", "r²SCAN single point with band energies, 4 runs (8 atoms, 300 k-points): from 12 s (bands at 228 k-points) to 17 s (bands at 320 k-points) on 16 vCPUs (AMD EPYC), summing to 59 s.", "BoltzTraP2, band interpolation and Boltzmann transport, 3 runs (8 atoms, 4 bands): from 4 s (102 irreducible k-points) to 5 s (228 irreducible k-points) on 4 vCPUs (AMD EPYC), summing to 13 s.", "Together these used 18 vCPU-minutes."]}}